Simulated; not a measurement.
{"formula": "La2MnFeO6", "space_group": "P-1", "property": "orbital make-up of the electronic states", "method": {"name": "r²SCAN+U (U = 1.7 eV on Mn and 2.5 eV on Fe), with Löwdin's projections of the states", "program": "our DFT code", "known_error": "In our tests on eleven compounds of Cr to Ni, VASP's U, which acts on other orbitals than our DFT code's, gave the d states 1 to 9 points more of the valence edge, in one made the lowest empty state another band's, and moved the d states' centre up by up to 0.4 eV and the anion's p down by up to 0.6 in the five where those were compared, while another choice of orbitals often changes a share by 10 to 60% of itself."}, "notes": ["Our DFT code projects the states on free atoms' orbitals, made orthogonal by Löwdin's method, and our own script averages over energy, so counts and shares are approximate.", "A shell's centre is the mean energy of the middle 80% of its filled states, over all its element's atoms, and its marks are the means around their 10% and 90% points. Its count includes its share of the bonds, so a formally empty shell has one too.", "What a shell has below the lowest energy that is counted, as in the 2s bands of N, O and F, is left out, so its count can be short.", "Energies are from the valence-band top, and states are counted down to −12 eV. A shell may have gaps between its marks, so its centre is a mean and needn't be a level. Weight in a distant band can pull a mark far out, and the centre too.", "The U lowers the filled states of the shell that it acts on and raises the empty ones, so these figures depend on its size.", "The shares of the highest filled and the lowest empty state are means over any states that are degenerate with them. Those within 0.3 eV can differ, since a flatter band nearby can outweigh that state.", "The rest of the states lies in shells that aren't named, such as most elements' outer s, or in no orbital, as between the atoms. Most metals' empty p shells aren't projected on, so their neighbours' counts and shares take in part of that weight.", "The d shell of La is wide enough to take in part of the neighbours' states, so its weight in the filled states can be too high.", "The f shell of La is empty in the free atom, so its count is mixed in from other states, and its weight in the filled states depends much on the projection.", "The remaining notes are on the crystal's structure and ground state.", "The crystal's structure is within 0.1 Å of space group R-3.", "In our tests on oxides, the gap in r²SCAN with a U missed measured ones by 0.5 eV on average, and was about as often too wide as too narrow.", "r²SCAN+U can choose the wrong magnetic order, or give one to a crystal that really has none."], "caution": "The crystal's structure or ground state is in some doubt; see the notes after the results.", "values": {"filled_shells": {"La 5d": {"electrons_per_atom": 1.1, "centre_eV": -4.33, "lower_mark_eV": -6.3, "upper_mark_eV": -2.5}, "La 4f": {"electrons_per_atom": 0.2, "centre_eV": -3.44, "lower_mark_eV": -5.7, "upper_mark_eV": -2.1}, "Mn 3d": {"electrons_per_atom": 4.8, "centre_eV": -5.16, "lower_mark_eV": -6.8, "upper_mark_eV": -2.3}, "Fe 3d": {"electrons_per_atom": 6.1, "centre_eV": -3.69, "lower_mark_eV": -6.4, "upper_mark_eV": -0.5}, "O 2p": {"electrons_per_atom": 4.9, "centre_eV": -3.97, "lower_mark_eV": -6.3, "upper_mark_eV": -2.2}}, "shares_within_0.3_eV_of_the_valence_band_top_percent": {"Fe 3d": 80, "O 2p": 15, "La 5d": 2, "Mn 3d": 1, "La 4f": 1, "the rest": 1}, "shares_within_0.3_eV_of_the_conduction_band_bottom_percent": {"Mn 3d": 49, "O 2p": 35, "Fe 3d": 2, "La 5d": 2, "La 4f": 2, "the rest": 11}, "shares_of_the_highest_filled_state_percent": {"Fe 3d": 78, "O 2p": 18, "Mn 3d": 1, "La 4f": 1, "La 5d": 1, "the rest": 1}, "shares_of_the_lowest_empty_state_percent": {"Mn 3d": 48, "O 2p": 32, "Fe 3d": 3, "La 5d": 1, "La 4f": 1, "the rest": 14}, "other_spins_edge_below_the_valence_band_top_eV": 0.64, "other_spins_edge_above_the_conduction_band_bottom_eV": 1.05, "top_and_bottom_have_opposite_spins": true}, "structure": {"cell": {"a": 5.436, "b": 5.448, "c": 5.497, "alpha": 61.3, "beta": 61.51, "gamma": 62.11}, "sites": [["La", "2i", 0.2506, 0.2495, 0.2498], ["Mn", "1a", 0, 0, 0], ["Fe", "1h", 0.5, 0.5, 0.5], ["O", "2i", 0.1697, 0.77, 0.3081], ["O", "2i", 0.2391, 0.695, 0.8281], ["O", "2i", 0.3077, 0.1795, 0.7654]], "relaxed_in": "r²SCAN+U (U = 1.7 eV on Mn and 2.5 eV on Fe)", "starting_structure": "a calculated one from the Open Quantum Materials Database"}, "ground_state": {"method": "r²SCAN+U", "program": "our DFT code", "energy_above_hull_meV_per_atom": 44, "magnetic_order": "ferromagnetic", "kind_of_order_is_decided_in_this_method": false}, "notes_on_the_results": {"notes": ["The remaining notes are on the crystal's structure and ground state.", "Started from a learned potential's guess instead, DFT relaxes the crystal into another form, with space group C2/m and 12.24 Å³ per atom, which is 23 meV per atom lower, and which the energy above the hull doesn't count.", "The electrons with a U may settle in several states, and this is the lowest that a search found in this cell."]}, "run_times": {"this_property": ["Our DFT code, r²SCAN+U single point with density of states (10 atoms, 7×7×7 k-mesh, 12×12×12 k-mesh for the density of states, spin-polarised): 1.8 min on 16 vCPUs (AMD EPYC)."]}}